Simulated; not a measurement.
{"material": "amorphous Al₅₇Si₂₆B₁₀Y₇ oxide", "family": "silicate glasses and oxynitrides", "design": {"base": "Al", "second": "Si", "second_percent": 26, "third": "Y", "third_percent": 7, "fourth": "B", "fourth_percent": 10, "nitrogen": 0}, "nominal_atomic_percent": {"Al": 21.67, "B": 3.8, "O": 61.98, "Si": 9.89, "Y": 2.66}, "method": "The learned potential PET-MAD-S 1.6 cooled 6 melts of about 100 atoms (starting temperature 3700 to 4300 K) at 100 to 120 K/ps, with its pressure corrected to DFT's, to 45% of their starting temperature, and then to 300 K in a few ps. r²SCAN+rVV10 then relaxed each glass's atoms and volume at 0 K. Springs kept the hot anions from pairing. So fast a quench leaves more disorder than a real glass has, and the composition may really crystallise or unmix. VASP then calculated the cells in r²SCAN+rVV10 at one k-point, without spin. A cell counts as relaxed if no force is over 0.15 eV/Å. A learned potential proposes how the ions follow a strain or a field, and directions in which it slides are pinned. That can leave one cell's modulus a fifth too high. The moduli are Voigt's averages, an upper bound. Neighbours are counted within 1.32 times the cation's usual distance to its three nearest anions, and their means are over the cations. The mean bond length averages each kind of bond's median. The formation energy is from the elements' crystals and molecules, whose runs had their own cutoff and k-meshes, with no correction. The electrons' responses are plain r²SCAN's. The spectrum is of independent electrons on a finer mesh, with the empty bands raised by HSE06's shift. Tauc's line is fitted where α is 30,000 to 200,000 per cm, and no gap is given where it ends well below the cells' lowest transitions. The index is at 633 nm, from ε∞ in a finite field, with that spectrum's dispersion.", "check_against_measurements": {"summary": "Against measurements on dense films and bulk glasses of oxides and oxynitrides, this method's mean error, and its root-mean-square error in a change, were: density 1% low and 5% (45 cases); Young's modulus 18% low and 21% (29 cases); index 1% high and 3% (34 cases); dielectric constant κ 3% low and 37% (76 cases); Tauc gap 13% low and 23% (31 cases, and 1 with no value). Over amorphous materials of all sorts, they were 1% high and 2% for 50 bond lengths, and 1% high and 13% for 53 coordination numbers. No formation energy or thermal conductivity was compared.", "properties": {"density": {"bar": "met", "least_change_taken_as_resolved": "12%"}, "Young's modulus": {"bar": "missed, with an error in a change of 21% (23% among films), against a bar of 11% and 64% for predicting no change", "least_change_taken_as_resolved": "26%"}, "refractive index": {"bar": "missed, with an error in a change of 4.1% among films, against a bar of 3.5% and 19% for predicting no change", "least_change_taken_as_resolved": "7%"}, "dielectric constant κ": {"bar": "missed, with an error in a change of 37% (45% among films), against a bar of 15% and 90% for predicting no change", "least_change_taken_as_resolved": "57%"}, "Tauc gap": {"bar": "missed, with an error in a change of 23%, against a bar of 9% and 39% for predicting no change", "least_change_taken_as_resolved": "26%"}, "mean bond length": {"bar": "missed, with an error in a change of 2.7% among films, against a bar of 2% and 22% for predicting no change", "least_change_taken_as_resolved": "4%"}, "mean coordination number": {"bar": "missed, with an error in a change of 13% (15% among films), against a bar of 10% and 69% for predicting no change", "least_change_taken_as_resolved": "17%"}}}, "density_g_per_cm3": {"mean": 2.94, "standard_error": 0.048, "cells": 6}, "youngs_modulus_gpa": {"mean": 103.424, "standard_error": 4.027, "cells": 6}, "refractive_index": {"mean": 1.615, "standard_error": 0.012, "cells": 4}, "static_dielectric_constant": {"mean": 6.838, "standard_error": 0.224, "cells": 4}, "tauc_gap_ev": {"mean": 6.355, "standard_error": 0.054, "cells": 4}, "mean_coordination": {"mean": 4.326, "standard_error": 0.035, "cells": 6}, "mean_bond_length_angstrom": {"mean": 1.787, "standard_error": 0.006, "cells": 6}, "formation_energy_ev_per_atom": {"mean": -3.109, "standard_error": 0.01, "cells": 6}, "reuss_lower_bound_on_youngs_modulus_gpa": 93.585, "neighbours": {"Al": {"O": {"number": 4.364, "median_distance_angstrom": 1.794}}, "B": {"O": {"number": 3.13, "median_distance_angstrom": 1.382}}, "O": {"Al": {"number": 1.522, "median_distance_angstrom": 1.794}, "B": {"number": 0.195, "median_distance_angstrom": 1.382}, "Si": {"number": 0.638, "median_distance_angstrom": 1.621}, "Y": {"number": 0.3, "median_distance_angstrom": 2.368}}, "Si": {"O": {"number": 4.0, "median_distance_angstrom": 1.621}}, "Y": {"O": {"number": 6.938, "median_distance_angstrom": 2.368}}}, "spectrum": {"note": "Near and below the gap it includes the defect states that so fast a quench leaves.", "photon_energy_ev": [5.4, 5.9, 6.4, 6.9, 7.4, 7.9, 8.4, 8.9, 9.4], "epsilon_2": [0.001, 0.006, 0.029, 0.094, 0.272, 0.519, 0.829, 1.145, 1.401]}, "notes_on_the_results": {"remarks": ["HSE06's highest filled and lowest empty levels at Γ, which may be a defect's, lie 5.87, 5.76, 5.62, 5.40 eV apart in the cells. It puts the six levels on each side of the gap 1.21 eV further apart, on average, than r²SCAN does.", "Tauc's line is fitted to the cells' mean r²SCAN spectrum of independent electrons, raised by that much, where α is 30,000 to 200,000 cm⁻¹. α first reaches 10,000 cm⁻¹ at 6.60 eV and 100,000 cm⁻¹ at 7.85 eV.", "The cells' own indices are 1.618, 1.607, 1.645, 1.590, and those cells' mean density is 2.916 g/cm³."]}, "run_times": ["melt and quench on the learned potential PET-MAD-S 1.6 (with VASP's single points, to correct its pressure), 6 runs (97 to 100 atoms): 3,266 to 5,805 s each on 4 vCPUs (AMD EPYC, Intel Xeon).", "r²SCAN+rVV10 relaxation in VASP, 6 runs (97 to 100 atoms): 222 to 500 s each on 16 vCPUs (AMD EPYC, Intel Xeon).", "r²SCAN response to a field in VASP, 4 runs (97 to 100 atoms): 670 to 1,412 s each on 16 vCPUs (AMD EPYC, Intel Xeon).", "r²SCAN+rVV10 force constants in VASP, 4 runs (97 to 100 atoms): 441 to 550 s each on 16 vCPUs (AMD EPYC, Intel Xeon).", "r²SCAN+rVV10 elastic constants in VASP, 6 runs (97 to 100 atoms): 521 to 1,017 s each on 16 vCPUs (AMD EPYC, Intel Xeon).", "HSE06 levels in VASP, 4 runs (97 to 100 atoms): 189 to 1,157 s each on 16 vCPUs (AMD EPYC, Intel Xeon).", "r²SCAN optical spectrum in VASP, 4 runs (97 to 100 atoms): 539 to 848 s each on 16 vCPUs (AMD EPYC, Intel Xeon)."]}